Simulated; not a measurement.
{"formula": "KPF6", "space_group": "Fm-3m", "property": "refractive index and optical absorption", "method": {"name": "r²SCAN by independent particles, moved to HSE06's gap, without excitons, local fields, phonons or spin–orbit coupling", "program": "dft", "known_error": "In our tests on 54 crystals with direct gaps over 1.2 eV, it missed the refractive index measured below the gap by 3% on average, while Abbe numbers were about a quarter too high, and absorption near the edge was often only half the measured."}, "notes": ["The onsets rest on HSE06's gap, which is too narrow in such halides, and leave out excitons, which lower a real edge and so take back part of that error. In our tests on five, that gap lay from 1.5 eV under the measured edge of absorption to 0.3 above it.", "The remaining notes are on the crystal's structure and ground state.", "The gap of a halide in r²SCAN is typically 25 to 35% too narrow, by our tests."], "caution": "The crystal's structure or ground state is in some doubt; see the notes after the results.", "structure": {"cell": {"a": 8.5}, "sites": [["K", "4a", 0, 0, 0], ["P", "4b", 0.5, 0.5, 0.5], ["F", "24e", 0.3099, 0, 0]], "relaxed_in": "r²SCAN", "starting_structure": "a calculated one from the Alexandria database"}, "values": {"refractive_index_at_long_wavelengths": 1.27, "electronic_permittivity": 1.61, "refractive_index_at_589_nm": 1.27, "abbe_number": 140, "onset_of_direct_absorption_at_1_per_μm_eV": 10.6, "onset_above_band_gap_eV": 1.08, "onset_of_direct_absorption_at_10_per_μm_eV": 11.0, "direct_absorption_at_589_nm_per_μm": 0, "efficiency_of_an_ideal_solar_cell_0.5_μm_thick_by_direct_absorption_percent": 0.0}, "ground_state": {"method": "r²SCAN", "program": "dft", "energy_above_hull_meV_per_atom": 32, "magnetic_order": "none"}, "notes_on_the_results": {"notes": ["Every transition is moved up by 1.25 eV, which makes the least direct gap 9.52 eV, as in HSE06. That is also its band gap.", "The transition across r²SCAN's least direct gap, at Γ, is forbidden or nearly so: its Kane energy 2|p|²/m is under 0.01 eV. The first transition at that point whose mean Kane energy is 1 eV or more lies 1.09 eV higher.", "Direct absorption that is under 1 per μm, but can still matter in a thick piece, begins at the least direct gap of 9.52 eV.", "Up to 17 eV, the mean ε₂, smoothed by 0.1 eV, has peaks of 0.66 at 12.6 eV, 0.50 at 13.5 eV, 0.80 at 15.0 eV and 0.95 at 16.7 eV.", "The remaining notes are on the crystal's structure and ground state.", "The crystal lies 32 meV per atom above another structure of this formula, one from the Materials Project in space group R-3."]}, "run_times": {"this_property": ["HSE06 single point with band energies (8 atoms, 3×3×3 k-mesh, bands at 3 k-points): 7 s on 16 vCPUs (Intel Xeon).", "r²SCAN single point with independent-particle optics (8 atoms, 5×5×5 k-mesh, 66 bands, k·p interpolation between the k-points): 18 s on 4 vCPUs (Intel Xeon).", "r²SCAN single point with independent-particle optics (8 atoms, 5×5×5 k-mesh, 1 k-point for the optics, 25 empty bands): 8 s on 4 vCPUs (Intel Xeon).", "Together these used 3.6 vCPU-minutes."]}}